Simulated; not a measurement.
{"material": "amorphous SiO₂/largely crystalline HfO₂ with an oxide layer of 50% Hg and 50% Zr", "family": "dipole layers between amorphous silica and largely crystalline hafnia", "design": {"dopant": "Zr", "codopant": "Hg", "share": 50}, "added_cations_1e14_per_cm2": {"Hg": 3.63, "Zr": 3.63}, "method": "Learned potentials made this structure. NEP89 quenched the two films, and PET-MAD relaxed them, and then, with every mass set to 25 u, melted the middle of the stack at 5000 K, held it at 3200 K for 4.5 ps, cooled it to 1400 K in 9 ps and then to 100 K, and relaxed it. r²SCAN at 500 eV (PAW, Γ point, dipole correction) then relaxed it for up to 12 steps, towards 0.12 eV/Å. Atoms tagged 0 stayed where the potentials put them, and those tagged 2 moved as one body. The undoped stacks' and crystalline oxides' values were calculated beforehand in the DFT code, with the same PAW files. A threshold shift is the vacuum step of a blank, which is the same stack with a layer of HfO₂, less this stack's.", "check_against_measurements": "This method missed its check: for six elements, differences between mean shifts were 0.32 V off, where 0.25 was allowed and predicting no change gives 0.44. That supports a large change's direction, and not its size. The other quantities are unchecked. No measured shift was compared for Hg. No measured shift was compared for Zr.", "limits": "There is no silicon channel, gate metal or fixed charge, and the layer was put at the interface by hand. The potentials have no explicit long-range electrostatics. PET-MAD's energies favour large dipoles more than r²SCAN's do, so it probably exaggerates differences between layers. The slab's free faces can set its gap. The melt's height is fixed by an assumed volume for each oxide, which the added thickness mostly repeats.", "note": "This is one small glass. Its step scatters from glass to glass by 0.6 to 1.2 V, depending on the layer, so only the mean of many is a prediction. A state's shares are as the DFT code divides it among the atoms, and another division would give other shares.", "zero_of_the_shifts": "The blank only adds HfO₂ to HfO₂, which should shift nothing, yet its vacuum step lies 0.26 ± 0.05 V from that of the stack with no layer, for an unknown cause. So the zero of these shifts is unsure by about that much, and those from the blank were mostly more negative than the measured ones.", "r2SCAN": {"vacuum_step_hafnia_less_silica_eV": -1.173, "slab_gap_eV": 1.013, "highest_filled_state_shares": {"O": 0.89, "Si": 0.0, "Hf": 0.03, "Zr": 0.01, "Hg": 0.07}, "lowest_empty_state_shares": {"O": 0.4, "Si": 0.01, "Hf": 0.02, "Zr": 0.02, "Hg": 0.55}, "threshold_shift_V": 0.425, "largest_force_left_eV_per_angstrom": 0.802, "dopants": {"Hg": {"effective_coordination_number": 3.66, "oxygen_bond_angstrom": 2.226, "share_of_its_oxygens_on_Si": 0.35, "share_of_its_oxygens_on_Hf": 0.65}, "Zr": {"effective_coordination_number": 5.24, "oxygen_bond_angstrom": 2.099, "share_of_its_oxygens_on_Si": 0.3, "share_of_its_oxygens_on_Hf": 0.65}}, "Si_O_Si_bridges": 45, "oxygens_on_one_Si": 7, "O_O_bonds": 0}, "structure_from_the_learned_potentials": {"cell_angstrom": [10.5, 10.5, 29.0], "elements": "O Si Si O Si Si O O O O O O O O Si Si O Si O O Si O Si O O O O O O O O O Si Si Si Si O Si O O O O O O O O O Si Si Si O O Si O Si Si Si O O Si O Si O O O O O O O O Si O O O O Hf O Hf Hf O O Hf O O Hf O O O O O O O O O Hf O O O O Hf Hf O Hf Hf Hf O O Hf O Hf O O Hf Hf Hf O Hf O Hf Hf O Hf O O O O O O O O O O O O Hf O O Hf O O Hf Hf O O O Zr Hg Zr O Zr Hg O O O O Hg O O Hg O O O Zr O", "tags": "00111101010010011110101010000111100000111001111110000100010111100000100121211221211121122222111212121221122221222221121211111112212111122221121211111111111111111111", "positions_angstrom": [[3.792, 8.636, 7.559], [7.759, 6.128, 5.826], [9.07, 0.999, 9.112], [5.425, 8.864, 12.515], [10.407, 8.771, 8.758], [2.088, 9.449, 10.871], [2.529, 9.743, 5.63], [4.146, 5.124, 9.742], [0.84, 8.974, 7.433], [9.671, 7.35, 8.859], [9.82, 1.981, 7.962], [0.315, 0.647, 5.942], [2.998, 8.226, 11.373], [5.934, 2.507, 5.536], [5.158, 8.145, 8.3], [8.343, 0.483, 14.19], [0.051, 2.764, 12.676], [3.186, 1.122, 8.956], [5.376, 1.675, 10.625], [5.305, 6.587, 7.918], [2.605, 0.493, 13.278], [7.894, 6.068, 7.437], [4.95, 5.118, 11.152], [7.062, 10.428, 5.49], [6.762, 3.265, 9.241], [6.581, 5.103, 5.378], [7.075, 1.338, 7.688], [5.059, 8.904, 5.253], [7.426, 7.683, 5.417], [5.191, 8.281, 9.919], [1.641, 10.243, 12.205], [7.528, 0.894, 9.845], [7.598, 4.086, 10.342], [0.003, 4.905, 5.965], [1.467, 10.311, 6.715], [2.9, 5.617, 5.759], [6.392, 8.9, 7.558], [5.436, 4.038, 5.843], [4.357, 3.811, 11.879], [4.641, 6.458, 11.945], [9.962, 1.446, 10.405], [0.161, 3.307, 5.812], [8.515, 2.015, 5.639], [6.552, 5.106, 11.024], [1.712, 1.295, 14.347], [0.794, 8.921, 10.096], [2.957, 2.39, 9.984], [9.423, 2.078, 11.796], [6.183, 1.714, 9.061], [7.073, 1.446, 6.069], [10.377, 5.223, 7.564], [4.625, 1.343, 8.267], [3.629, 8.592, 5.923], [8.78, 4.971, 9.679], [6.535, 8.962, 5.919], [9.963, 1.967, 6.342], [4.356, 5.309, 8.183], [5.859, 4.154, 18.064], [9.2, 5.596, 5.244], [4.015, 2.373, 11.229], [3.066, 10.328, 9.93], [4.594, 7.994, 11.446], [9.323, 9.962, 8.69], [1.372, 5.433, 5.291], [4.016, 4.548, 5.172], [2.956, 5.472, 7.385], [5.168, 4.098, 7.459], [2.117, 0.875, 7.789], [3.576, 1.473, 12.452], [3.246, 7.139, 5.351], [9.157, 5.873, 8.417], [8.72, 0.819, 12.611], [4.265, 7.555, 23.828], [8.243, 3.152, 11.479], [0.768, 10.37, 23.783], [6.063, 0.349, 19.767], [4.337, 9.285, 20.195], [0.767, 3.75, 22.293], [4.268, 9.001, 22.306], [7.886, 9.22, 20.168], [6.019, 5.165, 21.811], [2.465, 5.313, 19.711], [0.76, 6.551, 19.559], [2.466, 1.283, 18.155], [4.266, 3.749, 22.295], [9.433, 6.999, 17.494], [8.963, 1.731, 15.072], [6.019, 10.415, 21.821], [0.766, 5.115, 23.768], [7.765, 10.369, 23.782], [7.769, 5.116, 23.768], [2.517, 5.164, 21.812], [7.819, 4.166, 20.154], [1.071, 9.802, 16.616], [2.478, 0.047, 19.773], [7.764, 2.311, 23.824], [7.844, 6.576, 19.544], [7.764, 7.556, 23.826], [10.036, 4.369, 17.967], [6.016, 6.411, 23.398], [9.947, 0.386, 16.477], [4.265, 2.309, 23.826], [0.767, 9.003, 22.308], [0.836, 2.67, 18.485], [10.494, 5.618, 16.423], [2.518, 2.635, 22.011], [9.517, 7.888, 22.016], [7.767, 9.002, 22.307], [9.516, 10.415, 21.826], [5.971, 5.444, 19.546], [6.016, 7.888, 22.015], [2.516, 10.416, 21.824], [9.516, 6.41, 23.398], [9.515, 1.168, 23.407], [2.516, 6.411, 23.398], [0.63, 9.259, 20.122], [7.637, 8.075, 18.032], [0.767, 2.312, 23.823], [9.367, 0.195, 19.788], [6.016, 1.164, 23.405], [3.992, 6.566, 19.474], [0.677, 8.208, 18.161], [1.52, 6.847, 16.949], [2.456, 3.976, 18.218], [2.533, 8.946, 18.521], [9.358, 9.534, 17.99], [6.772, 0.112, 14.164], [9.516, 2.636, 22.012], [4.271, 10.367, 23.78], [0.749, 2.055, 16.446], [4.268, 5.115, 23.768], [4.263, 4.085, 20.164], [0.716, 3.986, 20.205], [0.737, 1.275, 19.955], [4.467, 8.312, 18.36], [9.517, 5.164, 21.811], [6.015, 2.636, 22.012], [7.765, 3.75, 22.294], [2.517, 7.89, 22.016], [6.146, 9.427, 18.384], [9.472, 5.408, 19.691], [2.516, 1.166, 23.406], [7.77, 1.31, 20.146], [0.767, 7.556, 23.827], [6.975, 8.437, 16.117], [2.81, 0.58, 16.126], [6.537, 0.073, 11.811], [5.421, 8.94, 14.99], [5.934, 6.899, 18.047], [0.29, 3.069, 14.655], [3.169, 5.851, 15.075], [4.2, 1.305, 19.923], [3.531, 10.12, 14.27], [3.928, 2.15, 16.318], [5.958, 1.539, 18.114], [7.71, 2.914, 18.039], [9.501, 4.454, 15.167], [4.628, 7.168, 14.866], [10.238, 7.58, 14.138], [9.238, 9.814, 14.869], [9.461, 1.608, 18.132], [1.543, 4.626, 15.241], [4.302, 2.66, 18.274], [4.228, 9.504, 16.602]]}, "structure_after_r2SCAN": {"cell_angstrom": [10.5, 10.5, 29.0], "elements": "O Si Si O Si Si O O O O O O O O Si Si O Si O O Si O Si O O O O O O O O O Si Si Si Si O Si O O O O O O O O O Si Si Si O O Si O Si Si Si O O Si O Si O O O O O O O O Si O O O O Hf O Hf Hf O O Hf O O Hf O O O O O O O O O Hf O O O O Hf Hf O Hf Hf Hf O O Hf O Hf O O Hf Hf Hf O Hf O Hf Hf O Hf O O O O O O O O O O O O Hf O O Hf O O Hf Hf O O O Zr Hg Zr O Zr Hg O O O O Hg O O Hg O O O Zr O", "tags": "00111101010010011110101010000111100000111001111110000100010111100000100121211221211121122222111212121221122221222221121211111112212111122221121211111111111111111111", "positions_angstrom": [[3.792, 8.636, 7.559], [7.759, 6.128, 5.826], [9.075, 1.001, 9.101], [5.406, 8.882, 12.499], [10.413, 8.778, 8.762], [2.04, 9.518, 10.927], [2.529, 9.743, 5.63], [4.157, 5.064, 9.735], [0.84, 8.974, 7.433], [9.684, 7.349, 8.874], [9.82, 1.981, 7.962], [0.315, 0.647, 5.942], [2.94, 8.279, 11.432], [5.934, 2.507, 5.536], [5.158, 8.145, 8.3], [8.288, 0.444, 14.147], [-0.02, 2.726, 12.77], [3.182, 1.13, 8.964], [5.373, 1.659, 10.637], [5.305, 6.587, 7.918], [2.566, 0.554, 13.354], [7.894, 6.068, 7.437], [4.946, 5.082, 11.146], [7.062, 10.428, 5.49], [6.76, 3.264, 9.251], [6.581, 5.103, 5.378], [7.075, 1.338, 7.688], [5.059, 8.904, 5.253], [7.426, 7.683, 5.417], [5.14, 8.324, 9.92], [1.594, 10.288, 12.289], [7.519, 0.888, 9.835], [7.596, 4.091, 10.342], [0.003, 4.905, 5.965], [1.467, 10.311, 6.715], [2.9, 5.617, 5.759], [6.392, 8.9, 7.558], [5.436, 4.038, 5.843], [4.36, 3.802, 11.926], [4.617, 6.482, 11.82], [9.944, 1.449, 10.417], [0.161, 3.307, 5.812], [8.515, 2.015, 5.639], [6.551, 5.105, 11.04], [1.737, 1.358, 14.488], [0.761, 8.98, 10.128], [2.968, 2.396, 9.999], [9.39, 2.075, 11.804], [6.159, 1.726, 9.052], [7.073, 1.446, 6.069], [10.377, 5.223, 7.564], [4.625, 1.343, 8.267], [3.629, 8.592, 5.923], [8.778, 4.98, 9.689], [6.535, 8.962, 5.919], [9.963, 1.967, 6.342], [4.356, 5.309, 8.183], [5.703, 4.194, 18.218], [9.2, 5.596, 5.244], [4.031, 2.362, 11.248], [3.035, 10.354, 9.969], [4.53, 8.03, 11.433], [9.316, 9.96, 8.694], [1.372, 5.433, 5.291], [4.016, 4.548, 5.172], [2.956, 5.472, 7.385], [5.168, 4.098, 7.459], [2.117, 0.875, 7.789], [3.517, 1.506, 12.482], [3.246, 7.139, 5.351], [9.157, 5.873, 8.417], [8.644, 0.814, 12.585], [4.179, 7.651, 23.992], [8.24, 3.174, 11.498], [0.682, 10.465, 23.947], [6.07, 0.328, 19.91], [4.296, 9.328, 20.292], [0.681, 3.846, 22.457], [4.182, 9.097, 22.47], [7.759, 9.356, 20.397], [5.933, 5.26, 21.976], [2.424, 5.327, 19.875], [0.638, 6.545, 19.396], [2.302, 1.359, 18.25], [4.18, 3.845, 22.46], [9.49, 7.009, 17.106], [8.894, 1.67, 15.071], [5.933, 10.51, 21.986], [0.68, 5.211, 23.932], [7.679, 10.465, 23.947], [7.683, 5.212, 23.932], [2.431, 5.259, 21.976], [7.667, 4.296, 20.311], [0.978, 9.914, 16.655], [2.41, 0.145, 19.925], [7.678, 2.407, 23.988], [7.936, 6.615, 19.365], [7.678, 7.652, 23.991], [9.826, 4.309, 18.184], [5.93, 6.507, 23.562], [9.85, 0.474, 16.559], [4.179, 2.405, 23.99], [0.681, 9.099, 22.473], [0.718, 2.67, 18.683], [10.907, 5.447, 16.785], [2.432, 2.73, 22.175], [9.431, 7.984, 22.181], [7.681, 9.098, 22.471], [9.43, 10.511, 21.991], [5.868, 5.466, 19.658], [5.93, 7.984, 22.18], [2.43, 10.512, 21.988], [9.43, 6.506, 23.562], [9.429, 1.264, 23.572], [2.43, 6.507, 23.562], [0.579, 9.282, 20.182], [7.555, 7.975, 17.892], [0.681, 2.407, 23.987], [9.3, 0.139, 19.944], [5.93, 1.26, 23.569], [3.88, 6.653, 19.572], [0.671, 8.32, 18.196], [1.632, 6.987, 16.951], [2.246, 4.114, 18.249], [2.501, 9.125, 18.513], [9.265, 9.44, 18.04], [6.757, -0.005, 14.202], [9.43, 2.732, 22.177], [4.185, 10.463, 23.944], [0.482, 2.243, 16.534], [4.182, 5.211, 23.933], [4.137, 4.159, 20.272], [0.666, 4.064, 20.352], [0.679, 1.334, 20.184], [4.418, 8.358, 18.502], [9.432, 5.259, 21.975], [5.929, 2.732, 22.176], [7.679, 3.846, 22.458], [2.431, 7.985, 22.18], [6.203, 9.377, 18.44], [9.405, 5.39, 19.898], [2.431, 1.262, 23.57], [7.732, 1.402, 20.213], [0.681, 7.651, 23.991], [6.997, 8.194, 15.937], [2.854, 0.448, 16.265], [6.636, -0.188, 11.542], [5.351, 8.959, 14.884], [5.825, 6.898, 18.112], [0.325, 3.115, 14.715], [3.244, 5.781, 14.872], [4.124, 1.333, 20.005], [3.51, 10.145, 14.311], [3.907, 2.033, 16.467], [5.902, 1.559, 18.272], [7.658, 2.918, 18.312], [9.748, 4.799, 15.244], [4.566, 7.222, 14.675], [9.061, 7.459, 15.019], [9.3, 9.79, 14.762], [9.473, 1.487, 18.291], [1.774, 4.496, 15.326], [4.244, 2.652, 18.394], [4.299, 9.439, 16.598]]}, "run_times": ["melt and quench of 2 cells with the learned potential PET-MAD, 64 runs (164 atoms): 2,432 to 6,068 s each on 4 vCPUs (AMD EPYC, Intel Xeon).", "r²SCAN relaxation, 117 runs (164 atoms): 139 to 2,108 s each on 16 vCPUs (AMD EPYC, Intel Xeon).", "HSE06 single point, 2 runs (164 atoms): 415 to 482 s each on 16 vCPUs (AMD EPYC)."]}